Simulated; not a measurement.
{"compound": "B3N3H3Br3", "formula": "H3B3Br3N3", "g_per_mol": 317.2, "smiles": "BrB1NB(Br)NB(Br)N1", "crystal": "The start is a measured structure (at 123 K, Alexey Y. Timoshkin et al., 2011, doi:10.1021/ic201240h; COD 4326257). As it's used here, it's in Pnma and is made of molecules, with 4 H3B3Br3N3 in a primitive cell.", "method": "Plane-wave PAW DFT in VASP 6.6.1, at 520 eV, without spin–orbit coupling. rev-vdW-DF2 relaxed the crystal, with its cell and in its starting symmetry unless a mode at Γ proved clearly unstable, and the free molecule. r²SCAN-D4, r²SCAN+rVV10 and, in all but the dearest crystals, PBE0-D4 are single points on those structures. The compound is taken to stay this crystal and to evaporate whole: melting, other crystal forms, the loss of a ligand and decomposition weren't calculated, so a value doesn't show that it can be sublimed. Each molecule is in a cube that keeps it over 9 Å from its images, with a dipole correction. The crystal's k-mesh is 4×2×2 for its energies, in a primitive cell of 4.0×13.8×14.1 Å. PBE0's exact exchange is cut off at 7 Å in both phases. No larger or smaller molecule was tried in the vapour. Every method shares rev-vdW-DF2's harmonic vibrations. The crystal has no thermal expansion or disorder, which overstates the entropy of sublimation and the pressure. The gas is ideal, with one conformer and any mirror image. Above its melting point the real pressure is the liquid's, which is lower. The vibrations come from finite differences, of 0.015 Å in the gas and 0.015 Å in the crystal, in a cell of 144 atoms at one k-point, with Phonopy and no dipole–dipole correction. Imaginary modes count as real, and none as under 8 cm⁻¹.", "known_errors": ["In a check against measurements, rev-vdW-DF2 met our marks for enthalpies and temperatures, but missed our mark for changes between like compounds. They're mostly halides, carbonyls, cyclopentadienyls and β-diketonates, with no amide or alkoxide. Some vibrations, single points and gases' shapes were redone after its first scores.", "On 69 measured crystals the enthalpy's mean error was 13% in rev-vdW-DF2, 13% in r²SCAN-D4, 19% in r²SCAN+rVV10 and 11% in PBE0-D4, with biases of +8%, +3%, +17% and +3%. Part of that is the measurements', as two of one compound differ by 13% on average, in the 39 that have several. In rev-vdW-DF2 the change between 92 like pairs was off by 14 kJ/mol (81% of its mean size), with the right sign in 40 of the 53 changes of 10 kJ/mol or more.", "On 29, the kelvins at which a measured pressure is reached were off by 8%, 12%, 8% and 12%, in that order of methods, and the pressures by a mean 1.0, 1.6, 1.0 and 1.7 powers of ten. For the 16 metal-organics, hypothetical packings included, log10 of the calculated pressure over the measured one averaged +1.2, +1.9, +0.1 and +2.4, and 9 M(acac)3's entropies of sublimation were 12 to 20% too high, which r²SCAN+rVV10's high enthalpies offset.", "Hypothetical packings were off by 24% in 25 enthalpies and 15% in 6 temperatures, in rev-vdW-DF2. The worst temperature, ZrBr4's, was off by -44%.", "A second DFT program, our DFT code, repeated 44 early crystals' static energies on the same structures. It differed by a mean 1.5% in r²SCAN+rVV10, but was always lower in rev-vdW-DF2: by 4 to 7% for compounds with carbon, and by up to 18% for halides.", "In small crystals, 680 eV (six tested) or finer grids (five) moved the static energies by 0.6% at most. Another 3 Å on the least vacuum and the mesh's least repeat (eleven) moved them by up to 0.3%, or 2% in SbI3. A larger cell for the vibrations moved six crystals' entropies by up to 1.6%, and their lowest optical modes by up to 7%, but in 39 whose first cell had forces of over 0.04 eV/Å it moved the entropy by up to 6%, and in 17 of those a low mode by 10 to 58%. ", "For a random 30 early molecules of over 35 atoms, a longer search of the gas's shapes, from another seed, gained at most 0.6 kJ/mol (0.3% of the static energy). "], "spin": {"net_unpaired_electrons": "0", "about": "No other spin of the crystal's own molecule was calculated."}, "sublimation": [{"change": "B3N3H3Br3, crystal → B3N3H3Br3, gas", "static_energy_kJ_per_mol": {"rev-vdW-DF2": 94.7, "r²SCAN-D4": 84.2, "r²SCAN+rVV10": 93.8, "PBE0-D4": 94.7, "range": "10.5 kJ/mol, 11% of their mean size"}, "enthalpy_at_298_K_kJ_per_mol": {"rev-vdW-DF2": 91.1, "r²SCAN-D4": 80.5, "r²SCAN+rVV10": 90.2, "PBE0-D4": 91.0, "range": "10.6 kJ/mol, 12% of their mean size"}, "entropy_at_298_K_and_1_bar_J_per_mol_K": 186, "zero_point_change_kJ_per_mol": -0.8}], "vapour_pressure_over_the_crystal": {"°C": [25, 50, 100, 150], "log10_Pa": {"rev-vdW-DF2": [-1.2, 0.0, 1.9, 3.4], "r²SCAN-D4": [0.6, 1.7, 3.4, 4.7], "r²SCAN+rVV10": [-1.1, 0.1, 2.1, 3.5], "PBE0-D4": [-1.2, 0.0, 1.9, 3.4], "range": [1.8, 1.7, 1.5, 1.3]}, "K_at_which_it_is_133_Pa_(1_Torr)": {"rev-vdW-DF2": 379, "r²SCAN-D4": 334, "r²SCAN+rVV10": 375, "PBE0-D4": 379, "range": "45 K, 12% of their mean size"}}, "parts_of_the_first_static_energy_kJ_per_mol": {"parting_the_rigid_molecules_in_rev-vdW-DF2": 96.1, "their_relaxing_in_the_gas_in_rev-vdW-DF2": -1.3, "the_D4_term_of_r²SCAN-D4": 45.0, "the_D4_term_of_PBE0-D4": 92.0}, "in_rev-vdW-DF2": {"mean_bonds_Å": {"measured": {"B–Br": 1.941, "B–N": 1.416}, "relaxed_crystal": {"B–Br": 1.954, "B–N": 1.425}, "gas": {"B–Br": 1.941, "B–N": 1.427}}, "crystal": {"density_g_per_cm3": 2.689, "short_contacts_between_molecules_Å": {"Br···H": 2.55, "Br···B": 3.45, "B···B": 3.7}, "lowest_optical_modes_at_Γ_cm-1": "13 24 27 27 32 32 35 35 36 37 39 42", "space_group": "Pnma", "hall_symbol": "-P 2ac 2n", "cell_Å_and_degrees": [14.058, 13.8, 4.039, 90.0, 90.0, 90.0], "fractional_sites": "Br 0.3242 0.7500 0.8093; Br 0.6364 0.9609 0.1601; N 0.4873 0.8393 0.4688; N 0.6178 0.7500 0.2034; B 0.4433 0.7500 0.5569; B 0.5747 0.8401 0.2896; H 0.4553 0.9031 0.5338; H 0.6805 0.7500 0.0752"}, "gas": {"B3N3H3Br3": {"search": "The learned potential OrbMol-v2 relaxed 8 shaken starts, with any groups turned, and no other isomer tried. DFT relaxed the shape that it has in the crystal's start, and the potential's lowest. They ended within 0.3 kJ/mol.", "dipole_D": 0.01, "symmetry_within_0.3_Å": {"symmetry_number": 6}, "lowest_modes_cm-1": "73 99 99 129 129 214 302 302 331 512 512 624", "structure_Å": "Br 2.118 2.526 0.742; Br -2.621 -0.658 2.028; Br 0.503 -1.868 -2.770; N -0.211 0.783 1.162; N 1.099 0.276 -0.850; N -0.888 -1.059 -0.311; B 0.901 1.074 0.316; B -1.115 -0.280 0.863; B 0.214 -0.795 -1.178; H -0.362 1.345 1.995; H 1.888 0.474 -1.461; H -1.525 -1.819 -0.534"}}}, "run_times": ["r²SCAN single point on a molecule, to choose its spin, in VASP (12 atoms): 83 s on 16 vCPUs (AMD EPYC).", "rev-vdW-DF2 relaxation of a crystal and its cell in VASP (48 atoms): 222 s on 16 vCPUs (AMD EPYC).", "rev-vdW-DF2 force constants of a crystal by finite differences in VASP (144 atoms): 3,372 s on 16 vCPUs (Intel Xeon).", "phonons and free energies from the force constants, in Phonopy (48 atoms): 3 s on 4 vCPUs (AMD EPYC).", "single points on a crystal, up to r²SCAN+rVV10, in VASP (48 atoms): 103 s on 16 vCPUs (AMD EPYC).", "single points on a crystal, up to PBE0, in VASP (48 atoms): 1,061 s on 16 vCPUs (AMD EPYC).", "rev-vdW-DF2 single point on a molecule in its crystal's shape, in VASP (12 atoms): 63 s on 16 vCPUs (AMD EPYC).", "a search of a molecule's shapes, with the learned potential OrbMol-v2 (12 atoms): 15 s on 8 vCPUs (AMD EPYC).", "rev-vdW-DF2 relaxation of a molecule in VASP, 2 runs (12 atoms): 100 to 294 s each on 16 vCPUs (AMD EPYC).", "rev-vdW-DF2 force constants of a molecule by finite differences in VASP (12 atoms): 681 s on 16 vCPUs (AMD EPYC).", "single points on a molecule, up to r²SCAN+rVV10, in VASP (12 atoms): 165 s on 16 vCPUs (Intel Xeon).", "single points on a molecule, up to PBE0, in VASP (12 atoms): 85 s on 16 vCPUs (Intel Xeon)."]}